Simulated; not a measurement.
{"formula": "Na8HfP4", "space_group": "Fd-3m", "property": "refractive index and optical absorption", "method": {"name": "r²SCAN by independent particles, moved to HSE06's gap, without excitons, local fields, phonons or spin–orbit coupling", "program": "dft", "known_error": "In our tests on 54 crystals with direct gaps over 1.2 eV, it missed the refractive index measured below the gap by 3% on average, while Abbe numbers were about a quarter too high, and absorption near the edge was often only half the measured."}, "notes": ["The onsets share the error of HSE06's gap. In our tests on 150 semiconductors to which it gave 1 to 4 eV, HSE06 missed the measured gap by 0.3 eV on average, and was up to about 1 eV too narrow in ionic ones.", "The remaining notes are on the crystal's structure and ground state.", "The gap in r²SCAN is typically 20 to 30% too narrow, by our tests."], "caution": "Some of these results are doubtful; see the notes after them.", "values": {"refractive_index_at_long_wavelengths": 2.4, "electronic_permittivity": 5.77, "refractive_index_at_589_nm": 2.74, "abbe_number": null, "onset_of_direct_absorption_at_1_per_μm_eV": 2.56, "onset_above_band_gap_eV": 0.48, "onset_of_direct_absorption_at_10_per_μm_eV": 2.79, "direct_absorption_at_589_nm_per_μm": 0, "efficiency_of_an_ideal_solar_cell_0.5_μm_thick_by_direct_absorption_percent": 9.8}, "structure": {"origin_choice": 2, "cell": {"a": 13.573}, "sites": [["Na", "16c", 0, 0, 0], ["Na", "48f", 0.4047, 0.125, 0.125], ["Hf", "8a", 0.125, 0.125, 0.125], ["P", "32e", 0.2316, 0.2316, 0.2316]], "relaxed_in": "r²SCAN", "starting_structure": "a guess, made by putting other elements into another crystal's structure, and relaxing or resizing it with learned potentials"}, "ground_state": {"method": "r²SCAN", "program": "dft", "energy_above_hull_meV_per_atom": 0, "magnetic_order": "none"}, "notes_on_the_results": {"notes": ["Every transition is moved up by 0.17 eV, which makes the least direct gap 2.08 eV, as in HSE06. That is also its band gap.", "The transition across r²SCAN's least direct gap, at Γ, is forbidden or nearly so: its Kane energy 2|p|²/m is under 0.01 eV. The first transition at that point whose mean Kane energy is 1 eV or more lies 0.69 eV higher.", "Direct absorption that is under 1 per μm, but can still matter in a thick piece, begins at the least direct gap of 2.08 eV.", "Up to 9 eV, the mean ε₂, smoothed by 0.1 eV, has peaks of 7.8 at 3.1 eV and 12 at 4.2 eV.", "The index rises by 0.4425 from 656 to 486 nm, for an Abbe number of 3.9, which doesn't count, since the crystal absorbs at or near those wavelengths.", "Sunlight (AM1.5G) offers 12.8 mA/cm² above the band gap of 2.08 eV, of which a film 500 nm thick on a mirror, with no reflection at its front, absorbs 6.0. With only the radiative loss of a perfect absorber with that gap, a film's efficiency would be 9.8%."]}, "run_times": {"this_property": ["HSE06 single point with band energies (26 atoms, 16 k-points, bands at 2 k-points): 32 s on 16 vCPUs (Intel Xeon).", "r²SCAN single point with independent-particle optics (26 atoms, 3×3×3 k-mesh, 243 bands, k·p interpolation between the k-points): 1.9 min on 4 vCPUs (Intel Xeon).", "r²SCAN single point with independent-particle optics (26 atoms, 3×3×3 k-mesh, 1 k-point for the optics, 55 empty bands): 33 s on 4 vCPUs (Intel Xeon).", "Together these used 18 vCPU-minutes."]}}